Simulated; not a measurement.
{"formula": "CsNaTiO3", "space_group": "Cmcm", "property": "point defect", "of": {"defect": "Ba on Cs's site"}, "method": {"name": "HSE06 supercell at one k-point, with the atoms held where r²SCAN left them after a search in PBEsol, and corrected for its size", "program": "VASP 6.6.1, with our DFT code for the band gap and the permittivities, and pydefect 0.10.1 for the correction"}, "notes": ["Charges from +1 to −1 were calculated, in a supercell of 72 atoms whose images lie 11.2 Å apart. There, at one mean-value k-point, away from Γ, VASP relaxed ten defect structures with PBEsol, and then, with r²SCAN, the best at each charge that the defect held. A relaxation stops, often at its first step in the second functional, once it is predicted to gain under 4 meV more in the first or 8 meV in the second, and that gain is counted. One that runs out of steps may have up to 50 meV left. The size correction (after Kumagai and Oba) uses a static permittivity of 7.4 to 16.1 by axis.", "Only the nearest neighbours are listed, so longer bonds may be left out.", "In such a compound of Ti, HSE06's gap may be too wide as well as too narrow, and the levels' depths err with it.", "The remaining notes are on the crystal's structure and ground state.", "In a wide-gap oxide of Ti, V, Nb, Ta, Mo or W, the gap in r²SCAN is typically 0 to 15% below the measured edge of absorption, by our tests."], "caution": "Some of these results are doubtful; see the notes after them.", "structure": {"cell": {"a": 6.007, "b": 11.207, "c": 5.627}, "sites": [["Cs", "4c", 0, 0.2317, 0.25], ["Na", "4c", 0, 0.9265, 0.25], ["Ti", "4c", 0, 0.5484, 0.25], ["O", "4c", 0, 0.7045, 0.25], ["O", "8e", 0.2885, 0, 0]], "relaxed_in": "r²SCAN", "starting_structure": "a calculated one from the Materials Project"}, "values": {"host_band_gap_eV": 5.16, "stable_charges": [1, 0], "further_charges_may_be_stable": true, "transition_levels": [{"charges": "+1/0", "above_valence_band_eV": 4.5, "below_conduction_band_eV": 0.66}]}, "ground_state": {"method": "r²SCAN", "program": "our DFT code", "energy_above_hull_meV_per_atom": 0, "magnetic_order": "none"}, "notes_on_the_results": {"notes": ["VASP then ran HSE06 on two of the defect's structures and on the perfect cell, with the atoms held. Those are the states that were stable in r²SCAN or might become so, and the hybrid hasn't tested any other charge. The valence-band top is the perfect cell's highest level, moved by r²SCAN's step from its k-point to the true top, and the gap of 5.2 eV is HSE06's by our DFT code.", "As the Fermi level rises through the gap, the defect's charge goes from +1 to 0. (+1/0) lies 4.50 eV above the valence-band top and 0.66 eV below the conduction-band bottom. No negative state was found to be stable in the gap (but no starting structure put a second electron into the first one's distortion).", "Counting from the valence-band top, the study from r²SCAN's energies, in the same gap, has (+1/0) at 4.17 eV. That study's energy at a charge of 0 isn't plain r²SCAN's, whose self-interaction tends to spread a carrier. The trapped electron's energy is taken from its orbital, as calculated in the same structure without that carrier.", "At a charge of +1, it has 8 O at 2.69 to 3.34 Å and 3 Na at 3.36 to 3.48 Å, where Cs had 8 O at 2.90 to 3.42 Å and 3 Na at 3.33 to 3.42 Å. At a charge of 0, with one unpaired electron and 87% of the atoms' spin on one Ti, it has 8 O at 2.65 to 3.40 Å and 3 Na at 3.38 to 3.53 Å, where Cs had 8 O at 2.90 to 3.42 Å and 3 Na at 3.33 to 3.42 Å.", "With self-interaction taken out, the study in r²SCAN traps an electron 0.99 eV from the conduction-band bottom, at a charge of 0. Methods can differ by half an eV or more on such a carrier, even on one structure.", "At a charge of −1 the extra electrons spread widely from each of the search's usual starting structures that settled in PBEsol, whose conduction band lies too low. So four distorted starting structures were relaxed again at a k-point where that band lies 0.17 eV higher. None gave a settled structure with those electrons localised in the gap. A DX centre isn't ruled out."], "on_the_method": {"known_error": "Twenty donors' levels were 0.13 eV from measured ones on average, but the eight deeper than 0.1 eV were 0.3 off and the worst 1.2."}}, "run_times": {"this_property": ["Our DFT code, r²SCAN single point (12 atoms, 48 k-points): 11 s on 4 vCPUs (Intel Xeon).", "Our DFT code, HSE06 single point with band energies, 2 runs (12 atoms, 36 k-points, bands at 1 k-point): 20 s each on 16 vCPUs (AMD EPYC).", "Our DFT code, r²SCAN single point with band energies (12 atoms, 90 k-points, bands at 4 k-points): 15 s on 4 vCPUs (Intel Xeon).", "Our DFT code, r²SCAN DFPT Γ-point phonons, permittivity and Born charges with their ground state (12 atoms, 48 k-points, further k-points of its own for the field's response): 19 s on 16 vCPUs (AMD EPYC).", "pydefect, finite-size charge corrections, 17 runs: 2 to 3 s each on 4 vCPUs, summing to 44 s.", "Its runs, timed or not, include those on the perfect crystal, and the semilocal search for the defect's structures."]}}